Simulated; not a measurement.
{"formula": "CuMoO4", "space_group": "P-1", "property": "vacancy", "of": {"defect": "Cu vacancy", "charge": 0}, "method": {"name": "r²SCAN supercell, relaxed in a fixed cell", "program": "dft", "known_error": "In 25 pure metals the vacancy's energy was 0.3 eV from the measured one on average and up to 1.1 eV off, and five vacancies other than O's in compounds with a gap were 0.2 to 1.1 eV too low; no alloy or metallic compound was checked, and of magnetic compounds only two oxides, whose O vacancies were 0.3 and 0.9 eV too high."}, "notes": ["Only the neutral defect was calculated, though in a crystal with a gap a charged one may cost less.", "The remaining notes are on the crystal's structure and ground state.", "A non-collinear magnetic order, of which none was calculated, may be lower.", "r²SCAN can choose the wrong magnetic order, or give one to a crystal that really has none."], "caution": "The crystal's structure or ground state is in some doubt; see the notes after the results.", "values": {"formation_energy_with_its_atom_put_in_its_element_eV": null, "element_as": null, "change_of_net_moment_muB": null}, "structure": {"cell": {"a": 4.743, "b": 4.859, "c": 5.881, "alpha": 88.54, "beta": 80.58, "gamma": 86.97}, "sites": [["Cu", "2i", 0.011, 0.2476, 0.3464], ["Mo", "2i", 0.464, 0.2565, 0.8247], ["O", "2i", 0.2337, 0.9028, 0.3796], ["O", "2i", 0.2482, 0.4317, 0.6466], ["O", "2i", 0.2807, 0.9543, 0.9084], ["O", "2i", 0.2885, 0.4261, 0.1225]], "relaxed_in": "r²SCAN", "starting_structure": "a measured one from the Crystallography Open Database"}, "ground_state": {"method": "r²SCAN", "program": "dft", "energy_above_hull_meV_per_atom": 0, "magnetic_order": "antiferromagnetic"}, "notes_on_the_results": {"notes": ["Its energy isn't settled. It changes the moments of atoms over 5.1 Å away by up to 0.7 μB, so the supercell has left the crystal's magnetic state. In a supercell of 96 atoms that repeats every 10.3 Å, the calculation gave 3.41 eV for the vacancy, against fcc Cu (space group Fm-3m). That is after 0.05 eV was taken off, by an estimate, for electrons or holes that crowd the bands. The cell's net moment changed by 0.35 μB. A lone vacancy's energy in this crystal may be very different, so nothing here counts as a value. A learned potential (PET-OMat) gave DFT its first guess. Four further starting structures for DFT had a new bond between two of the vacancy's anions. Those gave no clearly lower form.", "The remaining notes are on the crystal's structure and ground state.", "Without a U, the gap in r²SCAN of a compound with moments on an open d shell can be several times too narrow."]}, "run_times": {"this_property": ["The learned potential PET-OMat, relaxations of a supercell with a vacancy (95 atoms, 1 defect position): 2.0 min on 16 vCPUs (AMD EPYC).", "r²SCAN relaxation in a fixed cell, 6 runs (8 k-points, spin-polarised): from 2.0 min (96 atoms, 6 steps) to 3.8 min (95 atoms, 9 steps) on 16 vCPUs (AMD EPYC), summing to 18 min.", "r²SCAN single point, 5 runs (spin-polarised): from 7 s (24 atoms, 32 k-points) to 5.3 min (95 atoms, 8 k-points) on 16 vCPUs, summing to 9.6 min.", "Together these used 8.0 vCPU-hours.", "Its runs, timed or not, include those on the perfect crystal, but not any shared ones behind its element's energy."]}}